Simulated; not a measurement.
{"formula": "MgZnS2", "space_group": "P-4m2", "property": "doping limits", "method": {"name": "r²SCAN supercells of the charged native defects, at one k-point, corrected for their size, and set against HSE06's band edges", "program": "VASP 6.6.1, with our DFT code for the band edges and the permittivity, and pydefect 0.10.1 for the correction", "known_error": "Where two crystals' limits differed by 0.75 eV or more, the one with the lower value had reached the higher measured carrier density in 26 of 26 p-type pairs, mostly against three oxides, and 36 of 47 n-type ones, and in wide gaps the limits can be too hopeful by 0.7 eV or more."}, "notes": ["The limits are from vacancies of Mg, Zn and S; interstitial Mg, Zn and S; the antisites S on Mg, S on Zn, Mg on S and Zn on S. Net charges are in brackets, with any spin. With its electrons paired, each is taken at its usual charges, or, if it has none, at growing charges of both signs, up to one that is too great for it, and beyond 4 only as far as its ions' full charges lead. Unpaired electrons are tried where one of those states has a level for them. A listed state needn't be the defect's stable one anywhere in the gap, and at a high charge may include carriers that the host traps beside it. The supercell has 48 atoms, and its images lie 10.3 Å apart. There, at one mean-value k-point, away from Γ, VASP relaxed 61 defect structures with PBEsol, and then, with r²SCAN, each defect's best at each charge that it held. A relaxation stops, often at its first step in the second functional, once it is predicted to gain under 4 meV more in the first or 8 meV in the second, and that gain is counted. One that runs out of steps may have up to 50 meV left. The size correction (after Kumagai and Oba) uses a static permittivity of 7.2 to 7.5 by axis.", "A limit is the Fermi level at which the first of these native defects costs nothing, and says nothing of whether a dopant dissolves or is shallow.", "The remaining notes are on the crystal's structure and ground state.", "The gap in r²SCAN is typically 20 to 30% too narrow, by our tests."], "caution": "Some of these results are doubtful; see the notes after them.", "values": {"host_band_gap_eV": 3.81, "p_type_limit_above_valence_band_eV": 0.17, "n_type_limit_below_conduction_band_eV": 0.0, "growth_for_these_limits": "the best for each doping"}, "structure": {"cell": {"a": 3.901, "c": 5.545}, "sites": [["Mg", "1a", 0, 0, 0], ["Zn", "1c", 0.5, 0.5, 0.5], ["S", "2g", 0, 0.5, 0.2626]], "relaxed_in": "r²SCAN", "starting_structure": "a calculated one from the Materials Project"}, "ground_state": {"method": "r²SCAN", "program": "our DFT code", "energy_above_hull_meV_per_atom": 31, "magnetic_order": "none"}, "notes_on_the_results": {"notes": ["Aligned by the mean electrostatic potential, HSE06's valence-band top lies 0.46 eV below r²SCAN's, and its conduction-band bottom 0.13 eV above r²SCAN's, whose gap is 3.22 eV with the supercell's settings. The chemical potentials are bounded by the crystal's competing phases, calculated in our DFT code with r²SCAN at 0 K. Any lower form of its own formula is ignored. These energies put the crystal 31 meV per atom above its competing phases of other formulas, so it is taken as level with them, which narrows the chemical potentials' range or fixes them.", "p-type limit: 0.17 eV, counted from the valence-band top into the gap. With the Fermi level there, interstitial Zn (2+) costs nothing. This is with chemical potentials, counted from the elements at 0 K, of −3.35 eV for Mg, −1.96 eV for Zn and 0.00 eV for S, in equilibrium with elemental S, solid MgS from the Materials Project and solid ZnS from the Materials Project.", "In that growth, with the Fermi level at the valence-band top, the formation energies, in the order in which the donors would pin it, are −0.34 eV for interstitial Zn (2+), −0.32 eV for interstitial Mg (2+), 0.35 eV for the S vacancy (2+), 0.65 eV for S on Mg (3+, spin 1/2), 0.52 eV for S on Mg (2+), 1.56 eV for S on Mg (4+), 1.24 eV for S on Zn (3+, spin 1/2), 0.88 eV for S on Zn (2+), 2.21 eV for Mg on S (4+), 2.32 eV for Zn on S (4+), 2.39 eV for S on Zn (4+), 2.59 eV for Zn on S (3+, spin 1/2), 0.95 eV for S on Mg (+, spin 1/2), 2.94 eV for Mg on S (3+, spin 1/2), 1.32 eV for S on Zn (+, spin 1/2), 2.90 eV for Zn on S (2+), 3.81 eV for Mg on S (2+), 2.43 eV for the S vacancy (+, spin 1/2), 3.28 eV for interstitial Zn (+, spin 1/2), 3.43 eV for interstitial Mg (+, spin 1/2), 4.94 eV for Zn on S (+, spin 1/2) and 6.07 eV for Mg on S (+, spin 1/2). Where a defect costs more at a greater charge, by these energies it never takes that charge with the Fermi level in the gap. Interstitial Zn (2+) has 4 S at 2.31 Å.", "n-type limit: 0.00 eV, counted from the conduction-band bottom into the gap, and so inside the band. Only with the Fermi level there would the Mg vacancy (2−) cost nothing. In a gap this wide, the error in that edge leaves it open whether n-type doping is hindered. This is with chemical potentials, counted from the elements at 0 K, of −1.39 eV for Mg, 0.00 eV for Zn and −1.96 eV for S, in equilibrium with elemental Zn, solid MgS from the Materials Project and solid ZnS from the Materials Project.", "In that growth, with the Fermi level at the conduction-band bottom, the formation energies, in the order in which the acceptors would pin it, are 0.00 eV for the Mg vacancy (2−), 0.05 eV for the Zn vacancy (2−), 2.11 eV for the S vacancy (2−), 2.33 eV for interstitial S (2−), 5.89 eV for Zn on S (4−), 4.51 eV for Zn on S (3−, spin 1/2), 4.64 eV for Mg on S (3−, spin 1/2), 3.20 eV for Zn on S (2−), 6.52 eV for Mg on S (4−), 3.33 eV for S on Mg (2−), 2.07 eV for the S vacancy (−, spin 1/2), 2.16 eV for the Mg vacancy (−, spin 1/2), 2.27 eV for the Zn vacancy (−, spin 1/2), 5.31 eV for Mg on S (2−), 2.94 eV for interstitial S (−, spin 1/2), 2.95 eV for Zn on S (−, spin 1/2), 4.48 eV for S on Mg (−, spin 1/2) and 4.67 eV for Mg on S (−, spin 1/2). Where a defect costs more at a greater charge, by these energies it never takes that charge with the Fermi level in the gap. For S on Mg (4−) there is only a rough estimate from PBEsol, by which it would pin the Fermi level later. Around the Mg vacancy (2−), its 4 nearest S (at first 2.43 Å away) move about 0.05 Å inwards.", "HSE06 often falls short in a gap this wide. DD-RSH-CAM, a hybrid whose exact exchange follows the crystal's screening in r²SCAN, puts the band edges 4.7 eV apart, by our DFT code and without spin–orbit coupling. With its edges in place of HSE06's, the same defects would give a p-type limit of 0.73 eV and an n-type limit of 0.34 eV. In our tests on four oxides and nitrides, published n-type limits lay within about 0.2 eV of DD-RSH-CAM's, and three p-type ones between the two hybrids'.", "A hole or an electron in a wide orbital that is made of a band's own states is taken to move with that band's edge from r²SCAN to HSE06. The formation energies above include that change, which is 0.13 eV for interstitial Mg (+, spin 1/2)."]}, "run_times": {"this_property": ["Our DFT code, r²SCAN single point (4 atoms, 96 k-points): 4 s on 4 vCPUs (AMD EPYC).", "Our DFT code, HSE06 single point (4 atoms, 64 k-points): 4 s on 16 vCPUs (AMD EPYC).", "Our DFT code, r²SCAN single point with band energies (4 atoms, 216 k-points, bands at 4 k-points): 5 s on 4 vCPUs (Intel Xeon 6975P-C).", "Our DFT code, r²SCAN DFPT Γ-point phonons, permittivity and Born charges with their ground state (4 atoms, 96 k-points, further k-points of its own for the field's response): 24 s on 4 vCPUs (Intel Xeon 6975P-C).", "pydefect, finite-size charge corrections, 101 runs: 2 to 4 s each on 4 vCPUs, summing to 3.6 min.", "Our DFT code, r²SCAN DFPT permittivity and Born charges with their ground state (4 atoms, 96 k-points, further k-points of its own for the field's response): 17 s on 4 vCPUs (Intel Xeon Platinum 8488C).", "Our DFT code, RPA@r²SCAN dielectric matrix at one q-point with its ground state (4 atoms, 4 k-points, 757 empty bands, 150 eV screening cutoff): 4 s on 4 vCPUs (AMD EPYC).", "Our DFT code, DD-RSH-CAM single point (4 atoms, 64 k-points): 5 s on 16 vCPUs (AMD EPYC).", "Its runs, timed or not, include those on the perfect crystal, and any on an element, but not those behind its hull of competing phases."]}}